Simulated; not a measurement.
{"formula": "Mn3SnO6", "space_group": "Pc", "property": "refractive index and optical absorption", "method": {"name": "r²SCAN+U by independent particles, moved to HSE06's gap, without excitons, local fields, phonons or spin–orbit coupling", "program": "dft", "known_error": "We have no test on magnets, and in our tests on 54 other crystals with direct gaps over 1.2 eV, it missed the refractive index measured below the gap by 3% on average."}, "notes": ["The onsets share the error of HSE06's gap. In our tests on 44 magnetic insulators of 3d metals, HSE06 missed the measured gap, mostly an edge of absorption, by 0.7 eV on average, and was usually too wide.", "Coordinates of k are in the reciprocal axes of the conventional cell.", "The remaining notes are on the crystal's structure and ground state.", "In our tests on oxides, the gap in r²SCAN with a U missed measured ones by 0.5 eV on average, and was about as often too wide as too narrow.", "r²SCAN+U can choose the wrong magnetic order, or give one to a crystal that really has none.", "With a U, an order of the d orbitals can distort a crystal far more than it really does."], "caution": "Some of these results are doubtful; see the notes after them.", "values": {"refractive_index_at_long_wavelengths": 2.28, "electronic_permittivity": 5.21, "refractive_index_at_589_nm": 2.69, "refractive_index_at_589_nm_by_polarisation": {"nearly perpendicular to the ab plane": 2.19, "at 8° from a": 2.72, "along b": 3.18}, "birefringence_at_long_wavelengths": 0.344, "birefringence_at_589_nm": 0.994, "abbe_number": null, "onset_of_direct_absorption_at_1_per_μm_eV": 2.05, "onset_above_band_gap_eV": 0.02, "onset_of_direct_absorption_at_10_per_μm_eV": 2.39, "direct_absorption_at_589_nm_per_μm": 6.6, "efficiency_of_an_ideal_solar_cell_0.5_μm_thick_by_direct_absorption_percent": 21.5}, "structure": {"cell": {"a": 5.076, "b": 5.232, "c": 9.574, "beta": 120.86}, "sites": [["Mn", "2a", 0, 0.1839, 0], ["Mn", "2a", 0.209, 0.2457, 0.718], ["Mn", "2a", 0.4184, 0.3036, 0.4525], ["Sn", "2a", 0.7062, 0.2587, 0.2128], ["O", "2a", 0.0905, 0.0678, 0.2612], ["O", "2a", 0.3059, 0.4593, 0.1356], ["O", "2a", 0.3813, 0.0362, 0.607], ["O", "2a", 0.6389, 0.3395, 0.9802], ["O", "2a", 0.7831, 0.1407, 0.435], ["O", "2a", 0.9907, 0.4249, 0.8025]], "relaxed_in": "r²SCAN+U (U = 1.7 eV on Mn)", "starting_structure": "a calculated one from the Alexandria database"}, "ground_state": {"method": "r²SCAN+U", "program": "dft", "energy_above_hull_meV_per_atom": 87, "magnetic_order": "antiferromagnetic"}, "notes_on_the_results": {"notes": ["Every transition is moved up by 1.16 eV, which makes the least direct gap 2.05 eV, as in HSE06. That is also its band gap, to within 0.02 eV.", "The transition across r²SCAN+U's least direct gap, at the zone-boundary point k = (0.5, 0.5, −0.5), is weak: its Kane energy 2|p|²/m is 0.23 eV, as a mean over polarisations. No transition at that point up to 3.0 eV higher has a mean Kane energy of 1 eV.", "Some polarisation reaches 1 per μm at 2.05 eV, and at 2.67 eV all of them do, a spread of 0.62 eV. The first polarisation lies along b and the last at 15° from c, 90° apart.", "Up to 9 eV, the mean ε₂, smoothed by 0.1 eV, has peaks of 2.8 at 2.5 eV, 3.5 at 5.1 eV and 4.2 at 6.5 eV.", "Light of 589 nm lies above the direct gap, so the index there is the real part of a complex one, which we haven't tested and which can change fast with the wavelength. The mean index doesn't rise from 656 nm to 486, where it is 2.52 and 2.52, so it has no Abbe number.", "The mean indices, the absorption, its onsets and the efficiency are from n and k averaged over the three principal polarisations, whose permittivities are the eigenvalues of the complex tensor. The electronic permittivity is the mean of those eigenvalues in the static limit, and so needn't be the mean index squared. At 589 nm the three polarisations have indices of 2.19, 2.72 and 3.18, and coefficients 4πk/λ of 0.13, 2.5 and 17 per μm. The onsets that are given for single polarisations are for linear ones, which needn't be these. Where the polarisations differ much, a real film or powder can be far from their mean, depending on its grains' size and orientation.", "Sunlight (AM1.5G) offers 14.0 mA/cm² above the band gap of 2.03 eV, of which a film 500 nm thick on a mirror, with no reflection at its front, absorbs 13.5. With only the radiative loss of a perfect absorber with that gap, a film's efficiency would be 21.5%. That is as uncertain as the absorption near the edge.", "The shift exceeds the gap that it corrects, so the strength of the absorption near the edge is uncertain. Where that absorption is strong, the index is uncertain too, even at long wavelengths. In a magnet one shift for all transitions is crude, and those within an ion's own shell, which colour many such crystals, are missing.", "The remaining notes are on the crystal's structure and ground state.", "The crystal's relaxation began in space group P2_1/c with 20 atoms in the primitive cell, and didn't keep that symmetry.", "Against the structure on which the magnetic orders were first compared, the lowest one's relaxation shifts atoms by up to 0.18 Å."]}, "run_times": {"this_property": ["HSE06 single point with band energies (20 atoms, 36 k-points, bands at 6 k-points, spin-polarised): 77 s on 16 vCPUs (AMD EPYC).", "r²SCAN+U single point with independent-particle optics (20 atoms, 200 k-points, 100-point k-mesh for the optics, 177 bands, k·p interpolation between the k-points, spin-polarised): 1.9 min on 16 vCPUs (AMD EPYC).", "r²SCAN+U single point with independent-particle optics (20 atoms, 200 k-points, 1 k-point for the optics, 55 empty bands, spin-polarised): 2.2 min on 16 vCPUs (AMD EPYC).", "Together these used 88 vCPU-minutes."]}}